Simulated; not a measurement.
{"formula": "AgGaS2", "space_group": "Pna2_1", "property": "point defect", "of": {"defect": "interstitial S"}, "method": {"name": "r²SCAN supercell at one k-point, searched from several starting structures in PBEsol, corrected for its size, and set against HSE06's band edges", "program": "VASP 6.6.1, with our DFT code for the band edges and the permittivity, and pydefect 0.10.1 for the correction"}, "notes": ["Charges from +2 to −2 were calculated, in a supercell of 64 atoms whose images lie 12.3 Å apart. There, at one mean-value k-point, away from Γ, VASP relaxed 16 defect structures with PBEsol, and then, with r²SCAN, the best at each charge that the defect held. A relaxation stops, often at its first step in the second functional, once it is predicted to gain under 4 meV more in the first or 8 meV in the second, and that gain is counted. One that runs out of steps may have up to 50 meV left. The size correction (after Kumagai and Oba) uses a static permittivity of 8.7 to 9.1 by axis.", "The remaining notes are on the crystal's structure and ground state.", "r²SCAN puts Cu's and Ag's filled d levels too high, so such a compound's gap is typically 0.6 to 1.1 eV too narrow, and can close."], "caution": "Some of these results are doubtful; see the notes after them.", "values": {"host_band_gap_eV": 2.38, "stable_charges": [2, 1, 0, -2], "transition_levels": [{"charges": "+2/+1", "above_valence_band_eV": 0.08, "below_conduction_band_eV": 2.3}, {"charges": "+1/0", "above_valence_band_eV": 0.67, "below_conduction_band_eV": 1.71}, {"charges": "0/-2", "above_valence_band_eV": 2.18, "below_conduction_band_eV": 0.2}], "formation_energy_with_fermi_level_at_valence_band_top_eV": {"+2": 0.76, "+1": 0.84, "0": 1.51, "-1": 4.28, "-2": 5.88}, "formation_energy_with_fermi_level_in_mid_gap_eV": 1.51, "growth_for_these_energies": {"favours_the_defect": "most", "chemical_potentials_from_elements_at_0_K_eV": {"S": 0.0}, "in_equilibrium_with": ["elemental S"]}, "opposite_growth": {"chemical_potentials_from_elements_at_0_K_eV": {"S": -0.97}, "in_equilibrium_with": ["elemental Ag", "solid GaS from the Materials Project"], "adds_to_formation_energy_eV": 0.97}, "unpaired_electrons": {"+2": 0, "+1": 1, "0": 0, "-2": 0}, "capture_of_a_carrier": {"charge_before": 1, "captures": "electron", "zero_phonon_line_eV": 1.71, "relaxation_energy_eV": 0.43, "mean_phonon_energy_meV": null, "huang_rhys_factor": null, "classical_barrier_to_nonradiative_capture_eV": null, "emission_peak_if_radiative_eV": 1.28, "emission_width_at_300_K_eV": 0.36}}, "structure": {"cell": {"a": 6.631, "b": 8.043, "c": 6.478}, "sites": [["Ag", "4a", 0.0856, 0.1263, 0], ["Ga", "4a", 0.0689, 0.6261, 0.008], ["S", "4a", 0.0589, 0.6083, 0.6545], ["S", "4a", 0.1001, 0.1404, 0.6097]], "relaxed_in": "r²SCAN", "starting_structure": "a guess, made by putting other elements into another crystal's structure, and relaxing or resizing it with learned potentials"}, "ground_state": {"method": "r²SCAN", "program": "our DFT code", "energy_above_hull_meV_per_atom": 0, "magnetic_order": "none"}, "notes_on_the_results": {"notes": ["Aligned by the mean electrostatic potential, HSE06's valence-band top lies 0.48 eV below r²SCAN's, and its conduction-band bottom 0.22 eV above r²SCAN's, whose gap is 1.68 eV with the supercell's settings. Unless it is said below, a deep level stays put while those edges move, so its depth changes by that edge's shift.", "The level (0/−2) takes more than one electron at once (negative U), and there the charge −1 lies 0.58 eV higher.", "At a charge of −2, it has 2 Ga at 2.30 to 2.34 Å and 2 Ag at 2.38 to 2.80 Å, and one S atom has moved 1.3 Å away from it. At a charge of 0, it has 1 S at 2.03 Å and 1 Ga at 2.24 Å, and one S atom has moved 1.1 Å away from it. At a charge of +1, with one unpaired electron and 46% of the atoms' spin on one S and one Ag, it has 1 S at 1.99 Å, and one Ag atom has moved 0.9 Å away from it. At a charge of +2, it has 1 S at 1.96 Å, and 2 Ag atoms have moved 0.7 to 0.9 Å away from it.", "At a charge of +1 the defect can capture an electron from the conduction-band bottom, which frees 1.71 eV. The atoms then rearrange, by 25.8 amu^½ Å in mass-weighted distance, and give 0.43 eV to phonons, so the emission peaks at 1.28 eV. Of that relaxation, 0.09 eV is the correction for the cell's size, mostly for the ions' polarisation beyond it. The motion and its forces are only those within the cell. An atom moves by 1.5 Å or more, so that distance is too long if a like site lies nearer. By the forces that set off that motion, the phonons' mean energy is 19 meV, and so the Huang–Rhys factor is 23. That makes the band 0.21 eV wide at half its height in the cold, and 0.36 eV at 300 K. The two states' parabolas cross 0.96 eV up, which is the classical barrier to capture without light. Any error in HSE06's gap passes into these energies. One pair of parabolas doesn't describe so long a move, so the phonons' energy, the Huang–Rhys factor and the barrier can't be trusted. In our tests in GaN, this method's emission peaks were 0.15 to 0.9 eV too low.", "That near the valence-band top, and at so high a charge, (+2/+1) may not lie in the gap at all, given the error of the correction for the cell's size. That near the conduction-band bottom, and at so high a charge, (0/−2) may not lie in the gap at all, given the error of the correction for the cell's size.", "The level (+2/+1) lies inside r²SCAN's own valence band, and would leave the gap if it moved with that edge to HSE06's. The level (0/−2) lies inside r²SCAN's own conduction band, and would leave the gap if it moved with that edge to HSE06's. Each charge's spin was chosen at a k-point that splits degenerate levels, and in PBEsol unless another came close there, so a higher one may be the true one. Only its likeliest places were calculated, so a lower one may have been missed. Only the nearest neighbours are listed, so longer bonds may be left out.", "Another form of this crystal is 3 meV per atom lower, so this one may be unstable to a distortion that this supercell can't hold."], "on_the_method": {"known_error": "This sort of defect wasn't checked systematically, but donors' levels deeper than 0.1 eV were 0.4 eV from measured ones on average, and anion vacancies' 0.6 eV; formation energies were 0.5 eV off for Schottky and Frenkel pairs, nearly all in halides, and a like calculation of neutral oxygen vacancies was 0.8 eV off."}}, "run_times": {"this_property": ["Our DFT code, r²SCAN single point (16 atoms, 36 k-points): 17 s on 4 vCPUs (AMD EPYC).", "Our DFT code, HSE06 single point with band energies (16 atoms, 36 k-points, bands at 1 k-point): 1.8 min on 16 vCPUs (AMD EPYC).", "Our DFT code, r²SCAN single point with band energies (16 atoms, 64 k-points, bands at 4 k-points): 21 s on 4 vCPUs (AMD EPYC).", "Our DFT code, r²SCAN DFPT Γ-point phonons, permittivity and Born charges with their ground state (16 atoms, 48 k-points, further k-points of its own for the field's response): 1.9 min on 16 vCPUs (AMD EPYC).", "pydefect, finite-size charge corrections, 24 runs: 2 s each on 4 vCPUs (Intel Xeon), summing to 48 s.", "Its runs, timed or not, include those on the perfect crystal, and any on an element, but not those behind its hull of competing phases."]}}